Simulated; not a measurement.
{"formula": "La3Ni2Sn7", "space_group": "Cmmm", "property": "Mössbauer parameters", "of": {"nucleus": "119Sn"}, "method": {"name": "r²SCAN", "program": "dft", "known_error": "In our tests its isomer shifts missed 27 measured ones by 0.12 mm/s on average, and its splittings were typically a quarter off, and too large for tin(II)."}, "notes": ["The parameters are for atoms at rest. Velocities are for the γ ray of 23.87 keV. The splitting has the sign of eQVzz, for the excited level's tabulated quadrupole moment Q of −132 mb (Stone, IAEA, INDC(NDS)-0833, 2021). A site's number counts its element's sites in the structure's order.", "The isomer shift is against CaSnO₃ or SnO₂, from the density at the nucleus by a straight line that is fitted to the measured shifts of 27 sites. How well it ranks similar crystals hasn't been tested.", "Spin–orbit coupling is left out, which can move the gradients at and beside Sn. In our tests it moved some heavy elements' by next to nothing, and Bi's in Bi₂Se₃ by over half.", "Where the asymmetry is near 1, the signs and Vzz's axis say little."], "caution": "The crystal's structure or ground state is in some doubt; see the notes after the results.", "values": {"sites": {"Sn1": {"isomer_shift_mm_per_s": 2.69, "quadrupole_splitting_mm_per_s": -2.65, "Vzz_1e21_V_per_m2": 32.0, "asymmetry": 0.04, "Vzz_axis": "along b"}, "Sn2": {"isomer_shift_mm_per_s": 2.03, "quadrupole_splitting_mm_per_s": 1.14, "Vzz_1e21_V_per_m2": -12.4, "asymmetry": 0.83, "Vzz_axis": "along b"}, "Sn3": {"isomer_shift_mm_per_s": 2.02, "quadrupole_splitting_mm_per_s": 1.09, "Vzz_1e21_V_per_m2": 11.5, "asymmetry": 0.98}, "Sn4": {"isomer_shift_mm_per_s": 1.88, "quadrupole_splitting_mm_per_s": -0.91, "Vzz_1e21_V_per_m2": 10.9, "asymmetry": 0.25, "Vzz_axis": "along a"}}, "mean_isomer_shift_mm_per_s": 2.08}, "structure": {"cell": {"a": 4.576, "b": 28.696, "c": 4.56}, "sites": [["La", "2a", 0, 0, 0], ["La", "4i", 0, 0.1801, 0], ["Ni", "4j", 0, 0.3657, 0.5], ["Sn", "2c", 0.5, 0, 0.5], ["Sn", "4i", 0, 0.4098, 0], ["Sn", "4j", 0, 0.0908, 0.5], ["Sn", "4j", 0, 0.2797, 0.5]], "relaxed_in": "r²SCAN", "starting_structure": "a calculated one from the Alexandria database"}, "ground_state": {"method": "r²SCAN", "program": "dft", "energy_above_hull_meV_per_atom": 54, "magnetic_order": "none"}, "notes_on_the_results": {"notes": ["At Sn3 the asymmetry is so near 1 that the quadrupole splitting and Vzz have no sign.", "By Löwdin's projections, Sn1's valence shell holds 1.53 s and 2.35 p electrons, of which the p orbital along the axis of Vzz holds 0.56 electrons, and the two across it 0.89 each on average; Sn2's valence shell holds 1.44 s and 2.73 p electrons, of which the p orbital along the axis of Vzz holds 1.01 electrons, and the two across it 0.86 each on average; Sn3's valence shell holds 1.44 s and 2.73 p electrons, of which the p orbital along the axis of Vzz holds 1.01 electrons, and the two across it 0.86 each on average. These counts move charge from anions to cations, so they compare only between sites with like neighbours, and to about 0.03 electron. In our tests such counts followed large changes of a gradient, but not always those of about 10%. In a few test crystals an s electron was worth about +3.6 mm/s of shift, and a p electron −0.4.", "The remaining notes are on the crystal's structure and ground state.", "The crystal lies 54 meV per atom above another structure of this formula, one from the Materials Project in space group Cmmm too but with its atoms arranged differently."]}, "run_times": {"this_property": ["r²SCAN single point with electric field gradients (12 atoms, 630 k-points): 15 s on 16 vCPUs (AMD EPYC).", "r²SCAN single point with electric field gradients (12 atoms, 288 k-points): 85 s on 4 vCPUs (Intel Xeon).", "r²SCAN single point (12 atoms, 288 k-points): 1.9 min on 4 vCPUs (Intel Xeon).", "Together these used 17 vCPU-minutes."]}}